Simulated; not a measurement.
{"material": "amorphous Nb₀.₉Si₀.₁O₂.₄₅ on 4H-SiC", "family": "amorphous insulators on GaN and silicon carbide", "design": {"channel": "4H-SiC", "host": "Nb", "guest": "Si", "share": 0.1, "nitrogen": 0}, "what": "one periodic stack of amorphous Nb₀.₉Si₀.₁O₂.₄₅ and 4H-SiC(0001), with two interfaces", "formula": "Nb24C120H24O78Si123", "method": "Quenched from the melt with the learned potential PET-MAD, and partly relaxed in r²SCAN with the channel's inner planes held. The barriers use this stack's line-up, HSE06 edges for the channel, and dielectric-dependent PBE0 edges for the vibrating glass. The channel is two mirrored halves, whose backs are capped with hydrogen and face each other across a gap.", "check_against_measurements": {"summary": "Barriers for holes were compared with 18 photoemission values from three groups, mostly of simple oxides on GaN. A change of insulator within one group's values was 0.63 eV off, against 1.03 eV for predicting no change, but among the metal oxides alone it was hardly better than predicting no change. Barriers for electrons failed the same check (1.6 eV off, no better than no change), and oxynitrides, the interface's own dipole and the other properties are unchecked.", "properties": {"barrier for holes": {"bar": "missed, with an error in a change of 0.63 eV, where 0.5 was allowed and predicting no change gives 1.03", "least_change_taken_as_resolved": "0.65 eV"}}, "failed": {"barrier for electrons": "an error in a change of 1.63 eV, against a bar of 0.50 and 1.60 for predicting no change"}}, "known_limit": "Against 12 measured cases on GaN and SiC, ten of this method's conduction edges were within about 0.8 eV, as often high as low. MgO's was about 3 eV too low, and that of an oxide of Al and Ti 1.5 eV too high. So a change in the barrier for electrons between insulators was no better than predicting none.", "caveats": ["By our own rule, a cell is partly crystallised if its cations' strongest Bragg peak is over half a perfect crystal's. Glassy ones have 0.15 to 0.4 of it, and some lie between.", "The hybrid's gaps of these glasses can miss those of real films by about 2 eV either way. Silica's is 9.9 eV against a measured 8.9 (Afanas'ev and Stesmans, 2000), and MgO's barriers on GaN are 2.3 eV for holes and 0.1 for electrons, against a measured 1.2 and 2.8 (Supardan and colleagues, 2019)."], "quench_ps": 13.8, "partly_crystallised": false, "strongest_bragg_peak_of_the_cations": 0.234, "barriers_ev": {"electrons": -0.133, "holes": 2.215}, "r2scan_gap_at_one_k_point_ev": 1.523, "largest_force_left_ev_angstrom": 0.314, "structure_from_learned_potential": {"lattice_angstrom": [[9.228, 5.328, 0.0], [-9.228, 5.328, 0.0], [0.0, 0.0, 46.371]], "sites_fractional": [["Si", 0.9984, 0.5014, 0.5902], ["Si", 0.1661, 0.84, 0.5913], ["Si", 0.0, 0.0047, 0.588], ["Si", 0.1668, 0.3362, 0.5904], ["Si", 0.3274, 0.665, 0.5916], ["Si", 0.3389, 0.1761, 0.5922], ["Si", 0.4996, 0.5038, 0.5897], ["Si", 0.665, 0.8341, 0.5901], ["Si", 0.5022, 0.0003, 0.5923], ["Si", 0.6702, 0.3419, 0.5912], ["Si", 0.8406, 0.6768, 0.5901], ["Si", 0.8284, 0.1647, 0.5916], ["C", 0.1644, 0.6707, 0.5778], ["C", 0.336, 0.0049, 0.5793], ["C", 0.17, 0.1716, 0.5774], ["C", 0.3318, 0.5024, 0.5767], ["C", 0.4964, 0.8316, 0.5776], ["C", 0.5035, 0.3384, 0.5771], ["C", 0.6695, 0.6698, 0.5776], ["C", 0.8311, 0.002, 0.5765], ["C", 0.6658, 0.171, 0.5782], ["C", 0.8355, 0.5063, 0.5772], ["C", 0.003, 0.8392, 0.5754], ["C", 0.9975, 0.333, 0.5779], ["Si", 0.1663, 0.6677, 0.5369], ["Si", 0.334, 0.001, 0.5376], ["Si", 0.1678, 0.1679, 0.5366], ["Si", 0.3329, 0.5005, 0.5365], ["Si", 0.4988, 0.8327, 0.537], ["Si", 0.5006, 0.3337, 0.5367], ["Si", 0.6673, 0.6672, 0.5367], ["Si", 0.8326, 0.0004, 0.5363], ["Si", 0.6663, 0.1674, 0.5372], ["Si", 0.8336, 0.5011, 0.5365], ["Si", 0.0006, 0.8339, 0.5358], ["Si", 0.9993, 0.3328, 0.5369], ["C", 0.1667, 0.5, 0.5232], ["C", 0.3333, 0.8333, 0.5232], ["C", 0.1667, 1.0, 0.5232], ["C", 0.3333, 0.3333, 0.5232], ["C", 0.5, 0.6667, 0.5232], ["C", 0.5, 0.1667, 0.5232], ["C", 0.6667, 0.5, 0.5232], ["C", 0.8333, 0.8333, 0.5232], ["C", 0.6667, 1.0, 0.5232], ["C", 0.8333, 0.3333, 0.5232], ["C", 0.0, 0.6667, 0.5232], ["C", 0.0, 0.1667, 0.5232], ["Si", 0.1667, 0.5, 0.4824], ["Si", 0.3333, 0.8333, 0.4824], ["Si", 0.1667, 1.0, 0.4824], ["Si", 0.3333, 0.3333, 0.4824], ["Si", 0.5, 0.6667, 0.4824], ["Si", 0.5, 0.1667, 0.4824], ["Si", 0.6667, 0.5, 0.4824], ["Si", 0.8333, 0.8333, 0.4824], ["Si", 0.6667, 1.0, 0.4824], ["Si", 0.8333, 0.3333, 0.4824], ["Si", 0.0, 0.6667, 0.4824], ["Si", 0.0, 0.1667, 0.4824], ["C", 0.1667, 0.6667, 0.4688], ["C", 0.3333, 0.0, 0.4688], ["C", 0.1667, 0.1667, 0.4688], ["C", 0.3333, 0.5, 0.4688], ["C", 0.5, 0.8333, 0.4688], ["C", 0.5, 0.3333, 0.4688], ["C", 0.6667, 0.6667, 0.4688], ["C", 0.8333, 0.0, 0.4688], ["C", 0.6667, 0.1667, 0.4688], ["C", 0.8333, 0.5, 0.4688], ["C", 0.0, 0.8333, 0.4688], ["C", 0.0, 0.3333, 0.4688], ["Si", 0.1667, 0.6667, 0.4281], ["Si", 0.3333, 0.0, 0.4281], ["Si", 0.1667, 0.1667, 0.4281], ["Si", 0.3333, 0.5, 0.4281], ["Si", 0.5, 0.8333, 0.4281], ["Si", 0.5, 0.3333, 0.4281], ["Si", 0.6667, 0.6667, 0.4281], ["Si", 0.8333, 0.0, 0.4281], ["Si", 0.6667, 0.1667, 0.4281], ["Si", 0.8333, 0.5, 0.4281], ["Si", 0.0, 0.8333, 0.4281], ["Si", 0.0, 0.3333, 0.4281], ["C", 1.0, 0.5, 0.4146], ["C", 0.1667, 0.8333, 0.4146], ["C", 0.0, 0.0, 0.4146], ["C", 0.1667, 0.3333, 0.4146], ["C", 0.3333, 0.6667, 0.4146], ["C", 0.3333, 0.1667, 0.4146], ["C", 0.5, 0.5, 0.4146], ["C", 0.6667, 0.8333, 0.4146], ["C", 0.5, 1.0, 0.4146], ["C", 0.6667, 0.3333, 0.4146], ["C", 0.8333, 0.6667, 0.4146], ["C", 0.8333, 0.1667, 0.4146], ["Si", 1.0, 0.5, 0.3738], ["Si", 0.1667, 0.8333, 0.3738], ["Si", 0.0, 0.0, 0.3738], ["Si", 0.1667, 0.3333, 0.3738], ["Si", 0.3333, 0.6667, 0.3738], ["Si", 0.3333, 0.1667, 0.3738], ["Si", 0.5, 0.5, 0.3738], ["Si", 0.6667, 0.8333, 0.3738], ["Si", 0.5, 1.0, 0.3738], ["Si", 0.6667, 0.3333, 0.3738], ["Si", 0.8333, 0.6667, 0.3738], ["Si", 0.8333, 0.1667, 0.3738], ["C", 0.1667, 0.6667, 0.3602], ["C", 0.3333, 0.0, 0.3602], ["C", 0.1667, 0.1667, 0.3602], ["C", 0.3333, 0.5, 0.3602], ["C", 0.5, 0.8333, 0.3602], ["C", 0.5, 0.3333, 0.3602], ["C", 0.6667, 0.6667, 0.3602], ["C", 0.8333, 0.0, 0.3602], ["C", 0.6667, 0.1667, 0.3602], ["C", 0.8333, 0.5, 0.3602], ["C", 0.0, 0.8333, 0.3602], ["C", 0.0, 0.3333, 0.3602], ["H", 0.1667, 0.6667, 0.3371], ["H", 0.3333, 0.0, 0.3371], ["H", 0.1667, 0.1667, 0.3371], ["H", 0.3333, 0.5, 0.3371], ["H", 0.5, 0.8333, 0.3371], ["H", 0.5, 0.3333, 0.3371], ["H", 0.6667, 0.6667, 0.3371], ["H", 0.8333, 0.0, 0.3371], ["H", 0.6667, 0.1667, 0.3371], ["H", 0.8333, 0.5, 0.3371], ["H", 0.0, 0.8333, 0.3371], ["H", 0.0, 0.3333, 0.3371], ["Si", 0.9965, 0.5003, 0.0028], ["Si", 0.1642, 0.8331, 0.0004], ["Si", 0.9988, 0.0062, 0.0011], ["Si", 0.1659, 0.3362, 0.0011], ["Si", 0.3267, 0.6651, 0.9993], ["Si", 0.3294, 0.1663, 0.9985], ["Si", 0.5009, 0.5055, 0.9959], ["Si", 0.6709, 0.8404, 0.999], ["Si", 0.4998, 0.0049, 0.9989], ["Si", 0.6638, 0.3333, 0.9994], ["Si", 0.8357, 0.6689, 0.9992], ["Si", 0.8323, 0.1695, 0.0022], ["C", 0.1644, 0.6684, 0.0147], ["C", 0.3315, 0.0009, 0.013], ["C", 0.1667, 0.1695, 0.0135], ["C", 0.3354, 0.5026, 0.0128], ["C", 0.4988, 0.8346, 0.0113], ["C", 0.4968, 0.336, 0.0116], ["C", 0.6674, 0.6696, 0.0114], ["C", 0.8327, 0.0024, 0.0152], ["C", 0.6651, 0.1687, 0.0141], ["C", 0.8293, 0.5009, 0.0138], ["C", 0.9991, 0.8372, 0.0134], ["C", 0.9997, 0.3348, 0.0151], ["Si", 0.1668, 0.6673, 0.0547], ["Si", 0.3332, 0.0003, 0.0539], ["Si", 0.1671, 0.1672, 0.0543], ["Si", 0.3346, 0.5006, 0.0537], ["Si", 0.4998, 0.8336, 0.0533], ["Si", 0.4991, 0.3342, 0.0532], ["Si", 0.6664, 0.6668, 0.0532], ["Si", 0.833, 0.9999, 0.055], ["Si", 0.666, 0.1669, 0.0544], ["Si", 0.832, 0.5, 0.0544], ["Si", 0.9996, 0.8339, 0.0542], ["Si", 0.0001, 0.3334, 0.0551], ["C", 0.1667, 0.5, 0.0678], ["C", 0.3333, 0.8333, 0.0678], ["C", 0.1667, 1.0, 0.0678], ["C", 0.3333, 0.3333, 0.0678], ["C", 0.5, 0.6667, 0.0678], ["C", 0.5, 0.1667, 0.0678], ["C", 0.6667, 0.5, 0.0678], ["C", 0.8333, 0.8333, 0.0678], ["C", 0.6667, 1.0, 0.0678], ["C", 0.8333, 0.3333, 0.0678], ["C", 0.0, 0.6667, 0.0678], ["C", 0.0, 0.1667, 0.0678], ["Si", 0.1667, 0.5, 0.1086], ["Si", 0.3333, 0.8333, 0.1086], ["Si", 0.1667, 1.0, 0.1086], ["Si", 0.3333, 0.3333, 0.1086], ["Si", 0.5, 0.6667, 0.1086], ["Si", 0.5, 0.1667, 0.1086], ["Si", 0.6667, 0.5, 0.1086], ["Si", 0.8333, 0.8333, 0.1086], ["Si", 0.6667, 1.0, 0.1086], ["Si", 0.8333, 0.3333, 0.1086], ["Si", 0.0, 0.6667, 0.1086], ["Si", 0.0, 0.1667, 0.1086], ["C", 0.1667, 0.6667, 0.1222], ["C", 0.3333, 0.0, 0.1222], ["C", 0.1667, 0.1667, 0.1222], ["C", 0.3333, 0.5, 0.1222], ["C", 0.5, 0.8333, 0.1222], ["C", 0.5, 0.3333, 0.1222], ["C", 0.6667, 0.6667, 0.1222], ["C", 0.8333, 0.0, 0.1222], ["C", 0.6667, 0.1667, 0.1222], ["C", 0.8333, 0.5, 0.1222], ["C", 0.0, 0.8333, 0.1222], ["C", 0.0, 0.3333, 0.1222], ["Si", 0.1667, 0.6667, 0.1629], ["Si", 0.3333, 0.0, 0.1629], ["Si", 0.1667, 0.1667, 0.1629], ["Si", 0.3333, 0.5, 0.1629], ["Si", 0.5, 0.8333, 0.1629], ["Si", 0.5, 0.3333, 0.1629], ["Si", 0.6667, 0.6667, 0.1629], ["Si", 0.8333, 0.0, 0.1629], ["Si", 0.6667, 0.1667, 0.1629], ["Si", 0.8333, 0.5, 0.1629], ["Si", 0.0, 0.8333, 0.1629], ["Si", 0.0, 0.3333, 0.1629], ["C", 1.0, 0.5, 0.1764], ["C", 0.1667, 0.8333, 0.1764], ["C", 0.0, 0.0, 0.1764], ["C", 0.1667, 0.3333, 0.1764], ["C", 0.3333, 0.6667, 0.1764], ["C", 0.3333, 0.1667, 0.1764], ["C", 0.5, 0.5, 0.1764], ["C", 0.6667, 0.8333, 0.1764], ["C", 0.5, 1.0, 0.1764], ["C", 0.6667, 0.3333, 0.1764], ["C", 0.8333, 0.6667, 0.1764], ["C", 0.8333, 0.1667, 0.1764], ["Si", 1.0, 0.5, 0.2172], ["Si", 0.1667, 0.8333, 0.2172], ["Si", 0.0, 0.0, 0.2172], ["Si", 0.1667, 0.3333, 0.2172], ["Si", 0.3333, 0.6667, 0.2172], ["Si", 0.3333, 0.1667, 0.2172], ["Si", 0.5, 0.5, 0.2172], ["Si", 0.6667, 0.8333, 0.2172], ["Si", 0.5, 1.0, 0.2172], ["Si", 0.6667, 0.3333, 0.2172], ["Si", 0.8333, 0.6667, 0.2172], ["Si", 0.8333, 0.1667, 0.2172], ["C", 0.1667, 0.6667, 0.2308], ["C", 0.3333, 0.0, 0.2308], ["C", 0.1667, 0.1667, 0.2308], ["C", 0.3333, 0.5, 0.2308], ["C", 0.5, 0.8333, 0.2308], ["C", 0.5, 0.3333, 0.2308], ["C", 0.6667, 0.6667, 0.2308], ["C", 0.8333, 0.0, 0.2308], ["C", 0.6667, 0.1667, 0.2308], ["C", 0.8333, 0.5, 0.2308], ["C", 0.0, 0.8333, 0.2308], ["C", 0.0, 0.3333, 0.2308], ["H", 0.1667, 0.6667, 0.2539], ["H", 0.3333, 0.0, 0.2539], ["H", 0.1667, 0.1667, 0.2539], ["H", 0.3333, 0.5, 0.2539], ["H", 0.5, 0.8333, 0.2539], ["H", 0.5, 0.3333, 0.2539], ["H", 0.6667, 0.6667, 0.2539], ["H", 0.8333, 0.0, 0.2539], ["H", 0.6667, 0.1667, 0.2539], ["H", 0.8333, 0.5, 0.2539], ["H", 0.0, 0.8333, 0.2539], ["H", 0.0, 0.3333, 0.2539], ["O", 0.6621, 0.7597, 0.9088], ["Nb", 0.6706, 0.981, 0.6517], ["O", 0.0457, 0.787, 0.7681], ["O", 0.2576, 0.5634, 0.9126], ["O", 0.1686, 0.3425, 0.6259], ["O", 0.7783, 0.7645, 0.7791], ["O", 0.3415, 0.9564, 0.7774], ["Nb", 0.0329, 0.1079, 0.6851], ["O", 0.5208, 0.9893, 0.6267], ["O", 0.7494, 0.5667, 0.9031], ["O", 0.5686, 0.0007, 0.7378], ["O", 0.7332, 0.4898, 0.7692], ["O", 0.4551, 0.2354, 0.7848], ["O", 0.3155, 0.1534, 0.9634], ["Nb", 0.8406, 0.4783, 0.6555], ["O", 0.0315, 0.1203, 0.7247], ["O", 0.045, 0.3074, 0.6792], ["Si", 0.8436, 0.024, 0.9519], ["Nb", 0.6169, 0.8065, 0.8745], ["O", 0.8145, 0.6113, 0.6747], ["O", 0.233, 0.4293, 0.8444], ["O", 0.8583, 0.0595, 0.9182], ["Nb", 0.9074, 0.563, 0.8858], ["O", 0.9972, 0.9933, 0.623], ["O", 0.7869, 0.3394, 0.684], ["Nb", 0.055, 0.9071, 0.8505], ["O", 0.356, 0.0507, 0.9164], ["O", 0.8371, 0.0378, 0.6745], ["O", 0.2534, 0.196, 0.826], ["O", 0.8564, 0.6714, 0.9639], ["O", 0.8739, 0.704, 0.6256], ["O", 0.9908, 0.0256, 0.9654], ["O", 0.2313, 0.2098, 0.6761], ["O", 0.3245, 0.3429, 0.7491], ["O", 0.0523, 0.5493, 0.6769], ["Nb", 0.3901, 0.3635, 0.6549], ["O", 0.3279, 0.4985, 0.6714], ["O", 0.9345, 0.5523, 0.7298], ["O", 0.011, 0.8725, 0.9249], ["O", 0.9849, 0.3463, 0.9165], ["Nb", 0.2635, 0.5712, 0.8727], ["O", 0.6656, 0.7359, 0.8404], ["O", 0.574, 0.5524, 0.7308], ["O", 0.6957, 0.3752, 0.6267], ["Nb", 0.0994, 0.2349, 0.8318], ["Nb", 0.1877, 0.0649, 0.9264], ["O", 0.5544, 0.2669, 0.728], ["Si", 0.0033, 0.7431, 0.944], ["Nb", 0.5399, 0.3942, 0.7588], ["O", 0.9769, 0.0171, 0.8354], ["Nb", 0.6421, 0.1649, 0.7142], ["O", 0.9656, 0.234, 0.8601], ["O", 0.7077, 0.0014, 0.871], ["O", 0.5042, 0.0259, 0.9642], ["O", 0.4906, 0.502, 0.6243], ["Nb", 0.1359, 0.2583, 0.7553], ["O", 0.2902, 0.6391, 0.9652], ["O", 0.1101, 0.4091, 0.7375], ["Nb", 0.6154, 0.6996, 0.8008], ["O", 0.836, 0.1587, 0.9671], ["O", 0.067, 0.2729, 0.7938], ["O", 0.9936, 0.4933, 0.9679], ["O", 0.5124, 0.3352, 0.9188], ["O", 0.4522, 0.5298, 0.8882], ["O", 0.2915, 0.6372, 0.6262], ["O", 0.655, 0.3207, 0.9646], ["O", 0.8293, 0.2425, 0.7293], ["O", 0.0182, 0.92, 0.672], ["O", 0.1064, 0.5932, 0.8681], ["O", 0.357, 0.2082, 0.6267], ["Nb", 0.1288, 0.4764, 0.9437], ["O", 0.8409, 0.7676, 0.7197], ["O", 0.1575, 0.3439, 0.9656], ["O", 0.506, 0.7838, 0.7886], ["O", 0.1796, 0.2119, 0.9137], ["O", 0.2944, 0.722, 0.7381], ["Si", 0.0093, 0.8636, 0.6395], ["O", 0.1476, 0.8521, 0.6267], ["Nb", 0.2716, 0.075, 0.7958], ["O", 0.511, 0.5252, 0.9602], ["O", 0.9277, 0.7069, 0.858], ["O", 0.1403, 0.0835, 0.7724], ["O", 0.0199, 0.6322, 0.9217], ["O", 0.6651, 0.8397, 0.6252], ["O", 0.6214, 0.7698, 0.6808], ["Nb", 0.8435, 0.1986, 0.8927], ["O", 0.1905, 0.9182, 0.8238], ["O", 0.1558, 0.0013, 0.8809], ["O", 0.9901, 0.4897, 0.6259], ["O", 0.7047, 0.8736, 0.964], ["Nb", 0.6706, 0.6474, 0.6966], ["O", 0.1464, 0.8202, 0.9651], ["O", 0.5094, 0.5107, 0.7914], ["O", 0.546, 0.4367, 0.6782], ["Nb", 0.1679, 0.4837, 0.654], ["O", 0.5852, 0.0529, 0.6804], ["Nb", 0.5313, 0.1731, 0.9354], ["O", 0.6626, 0.1651, 0.9109], ["Nb", 0.9783, 0.4251, 0.7133], ["O", 0.8073, 0.14, 0.6267], ["O", 0.8237, 0.3741, 0.8755], ["Nb", 0.4183, 0.8532, 0.7606], ["O", 0.4216, 0.7549, 0.8642], ["Nb", 0.8784, 0.6846, 0.753], ["Nb", 0.5618, 0.5278, 0.9182]]}, "structure_after_r2scan": {"lattice_angstrom": [[9.228, 5.328, 0.0], [-9.228, 5.328, 0.0], [0.0, 0.0, 46.371]], "sites_fractional": [["Si", 0.9998, 0.4997, 0.5905], ["Si", 0.1653, 0.8363, 0.5912], ["Si", 0.0013, 0.0024, 0.5891], ["Si", 0.167, 0.3332, 0.59], ["Si", 0.3289, 0.6631, 0.5918], ["Si", 0.3392, 0.1718, 0.5917], ["Si", 0.4996, 0.4994, 0.5909], ["Si", 0.6648, 0.8335, 0.591], ["Si", 0.5026, 0.0011, 0.5912], ["Si", 0.6712, 0.3376, 0.5914], ["Si", 0.8379, 0.6735, 0.5906], ["Si", 0.8321, 0.1675, 0.5904], ["C", 0.1658, 0.6686, 0.5782], ["C", 0.3349, 0.0017, 0.5788], ["C", 0.1698, 0.1687, 0.5775], ["C", 0.3334, 0.5004, 0.5773], ["C", 0.4969, 0.8307, 0.578], ["C", 0.5044, 0.336, 0.5774], ["C", 0.6673, 0.6679, 0.5784], ["C", 0.8326, 0.0009, 0.5774], ["C", 0.6674, 0.1696, 0.5773], ["C", 0.8358, 0.5044, 0.5778], ["C", 0.0017, 0.8365, 0.5758], ["C", 0.9999, 0.3333, 0.5773], ["Si", 0.1665, 0.6672, 0.537], ["Si", 0.3336, 0.0003, 0.5373], ["Si", 0.1676, 0.1671, 0.5367], ["Si", 0.3334, 0.5002, 0.5367], ["Si", 0.4989, 0.8322, 0.537], ["Si", 0.501, 0.3336, 0.5368], ["Si", 0.6667, 0.6668, 0.537], ["Si", 0.8328, 1.0, 0.5366], ["Si", 0.6665, 0.1673, 0.5367], ["Si", 0.8337, 0.5008, 0.5368], ["Si", 0.0003, 0.8336, 0.536], ["Si", 0.9997, 0.333, 0.5365], ["C", 0.1667, 0.5, 0.5232], ["C", 0.3333, 0.8333, 0.5232], ["C", 0.1667, 1.0, 0.5232], ["C", 0.3333, 0.3333, 0.5232], ["C", 0.5, 0.6667, 0.5232], ["C", 0.5, 0.1667, 0.5232], ["C", 0.6667, 0.5, 0.5232], ["C", 0.8333, 0.8333, 0.5232], ["C", 0.6667, 1.0, 0.5232], ["C", 0.8333, 0.3333, 0.5232], ["C", 0.0, 0.6667, 0.5232], ["C", 0.0, 0.1667, 0.5232], ["Si", 0.1667, 0.5, 0.4824], ["Si", 0.3333, 0.8333, 0.4824], ["Si", 0.1667, 1.0, 0.4824], ["Si", 0.3333, 0.3333, 0.4824], ["Si", 0.5, 0.6667, 0.4824], ["Si", 0.5, 0.1667, 0.4824], ["Si", 0.6667, 0.5, 0.4824], ["Si", 0.8333, 0.8333, 0.4824], ["Si", 0.6667, 1.0, 0.4824], ["Si", 0.8333, 0.3333, 0.4824], ["Si", 0.0, 0.6667, 0.4824], ["Si", 0.0, 0.1667, 0.4824], ["C", 0.1667, 0.6667, 0.4688], ["C", 0.3333, 0.0, 0.4688], ["C", 0.1667, 0.1667, 0.4688], ["C", 0.3333, 0.5, 0.4688], ["C", 0.5, 0.8333, 0.4688], ["C", 0.5, 0.3333, 0.4688], ["C", 0.6667, 0.6667, 0.4688], ["C", 0.8333, 0.0, 0.4688], ["C", 0.6667, 0.1667, 0.4688], ["C", 0.8333, 0.5, 0.4688], ["C", 0.0, 0.8333, 0.4688], ["C", 0.0, 0.3333, 0.4688], ["Si", 0.1667, 0.6667, 0.4281], ["Si", 0.3333, 0.0, 0.4281], ["Si", 0.1667, 0.1667, 0.4281], ["Si", 0.3333, 0.5, 0.4281], ["Si", 0.5, 0.8333, 0.4281], ["Si", 0.5, 0.3333, 0.4281], ["Si", 0.6667, 0.6667, 0.4281], ["Si", 0.8333, 0.0, 0.4281], ["Si", 0.6667, 0.1667, 0.4281], ["Si", 0.8333, 0.5, 0.4281], ["Si", 0.0, 0.8333, 0.4281], ["Si", 0.0, 0.3333, 0.4281], ["C", 1.0, 0.5, 0.4146], ["C", 0.1667, 0.8333, 0.4146], ["C", 0.0, 0.0, 0.4146], ["C", 0.1667, 0.3333, 0.4146], ["C", 0.3333, 0.6667, 0.4146], ["C", 0.3333, 0.1667, 0.4146], ["C", 0.5, 0.5, 0.4146], ["C", 0.6667, 0.8333, 0.4146], ["C", 0.5, 1.0, 0.4146], ["C", 0.6667, 0.3333, 0.4146], ["C", 0.8333, 0.6667, 0.4146], ["C", 0.8333, 0.1667, 0.4146], ["Si", 1.0, 0.5, 0.3738], ["Si", 0.1667, 0.8333, 0.3738], ["Si", 0.0, 0.0, 0.3738], ["Si", 0.1667, 0.3333, 0.3738], ["Si", 0.3333, 0.6667, 0.3738], ["Si", 0.3333, 0.1667, 0.3738], ["Si", 0.5, 0.5, 0.3738], ["Si", 0.6667, 0.8333, 0.3738], ["Si", 0.5, 1.0, 0.3738], ["Si", 0.6667, 0.3333, 0.3738], ["Si", 0.8333, 0.6667, 0.3738], ["Si", 0.8333, 0.1667, 0.3738], ["C", 0.1667, 0.6667, 0.3602], ["C", 0.3333, 0.0, 0.3602], ["C", 0.1667, 0.1667, 0.3602], ["C", 0.3333, 0.5, 0.3602], ["C", 0.5, 0.8333, 0.3602], ["C", 0.5, 0.3333, 0.3602], ["C", 0.6667, 0.6667, 0.3602], ["C", 0.8333, 0.0, 0.3602], ["C", 0.6667, 0.1667, 0.3602], ["C", 0.8333, 0.5, 0.3602], ["C", 0.0, 0.8333, 0.3602], ["C", 0.0, 0.3333, 0.3602], ["H", 0.1667, 0.6667, 0.3371], ["H", 0.3333, 0.0, 0.3371], ["H", 0.1667, 0.1667, 0.3371], ["H", 0.3333, 0.5, 0.3371], ["H", 0.5, 0.8333, 0.3371], ["H", 0.5, 0.3333, 0.3371], ["H", 0.6667, 0.6667, 0.3371], ["H", 0.8333, 0.0, 0.3371], ["H", 0.6667, 0.1667, 0.3371], ["H", 0.8333, 0.5, 0.3371], ["H", 0.0, 0.8333, 0.3371], ["H", 0.0, 0.3333, 0.3371], ["Si", 0.9952, 0.4952, 0.0033], ["Si", 0.1655, 0.8311, 0.0009], ["Si", 0.9992, 0.0016, 0.0014], ["Si", 0.164, 0.3323, 0.0009], ["Si", 0.3255, 0.6614, 0.9988], ["Si", 0.3293, 0.1627, 0.9987], ["Si", 0.5041, 0.5012, 0.9963], ["Si", 0.671, 0.8368, 0.999], ["Si", 0.5004, 0.0003, 0.0001], ["Si", 0.664, 0.3288, 0.9996], ["Si", 0.8383, 0.6651, 0.999], ["Si", 0.8327, 0.1658, 0.0025], ["C", 0.1642, 0.6651, 0.0145], ["C", 0.3324, 0.9983, 0.0133], ["C", 0.1665, 0.1668, 0.0134], ["C", 0.3358, 0.4993, 0.0119], ["C", 0.4981, 0.8296, 0.0114], ["C", 0.4973, 0.3323, 0.0118], ["C", 0.6695, 0.6672, 0.0111], ["C", 0.8328, 0.9988, 0.0153], ["C", 0.666, 0.1654, 0.0144], ["C", 0.8289, 0.4972, 0.014], ["C", 0.9999, 0.834, 0.0135], ["C", 0.9993, 0.3311, 0.0154], ["Si", 0.1667, 0.6667, 0.0546], ["Si", 0.3332, 0.9998, 0.0541], ["Si", 0.1669, 0.1669, 0.0542], ["Si", 0.3344, 0.4999, 0.0534], ["Si", 0.4995, 0.8322, 0.0534], ["Si", 0.4991, 0.3334, 0.0533], ["Si", 0.6671, 0.6665, 0.0532], ["Si", 0.833, 0.9994, 0.055], ["Si", 0.6664, 0.1666, 0.0546], ["Si", 0.8318, 0.4993, 0.0544], ["Si", 0.9995, 0.8333, 0.0543], ["Si", 0.9999, 0.3326, 0.0552], ["C", 0.1667, 0.5, 0.0678], ["C", 0.3333, 0.8333, 0.0678], ["C", 0.1667, 1.0, 0.0678], ["C", 0.3333, 0.3333, 0.0678], ["C", 0.5, 0.6667, 0.0678], ["C", 0.5, 0.1667, 0.0678], ["C", 0.6667, 0.5, 0.0678], ["C", 0.8333, 0.8333, 0.0678], ["C", 0.6667, 1.0, 0.0678], ["C", 0.8333, 0.3333, 0.0678], ["C", 0.0, 0.6667, 0.0678], ["C", 0.0, 0.1667, 0.0678], ["Si", 0.1667, 0.5, 0.1086], ["Si", 0.3333, 0.8333, 0.1086], ["Si", 0.1667, 1.0, 0.1086], ["Si", 0.3333, 0.3333, 0.1086], ["Si", 0.5, 0.6667, 0.1086], ["Si", 0.5, 0.1667, 0.1086], ["Si", 0.6667, 0.5, 0.1086], ["Si", 0.8333, 0.8333, 0.1086], ["Si", 0.6667, 1.0, 0.1086], ["Si", 0.8333, 0.3333, 0.1086], ["Si", 0.0, 0.6667, 0.1086], ["Si", 0.0, 0.1667, 0.1086], ["C", 0.1667, 0.6667, 0.1222], ["C", 0.3333, 0.0, 0.1222], ["C", 0.1667, 0.1667, 0.1222], ["C", 0.3333, 0.5, 0.1222], ["C", 0.5, 0.8333, 0.1222], ["C", 0.5, 0.3333, 0.1222], ["C", 0.6667, 0.6667, 0.1222], ["C", 0.8333, 0.0, 0.1222], ["C", 0.6667, 0.1667, 0.1222], ["C", 0.8333, 0.5, 0.1222], ["C", 0.0, 0.8333, 0.1222], ["C", 0.0, 0.3333, 0.1222], ["Si", 0.1667, 0.6667, 0.1629], ["Si", 0.3333, 0.0, 0.1629], ["Si", 0.1667, 0.1667, 0.1629], ["Si", 0.3333, 0.5, 0.1629], ["Si", 0.5, 0.8333, 0.1629], ["Si", 0.5, 0.3333, 0.1629], ["Si", 0.6667, 0.6667, 0.1629], ["Si", 0.8333, 0.0, 0.1629], ["Si", 0.6667, 0.1667, 0.1629], ["Si", 0.8333, 0.5, 0.1629], ["Si", 0.0, 0.8333, 0.1629], ["Si", 0.0, 0.3333, 0.1629], ["C", 1.0, 0.5, 0.1764], ["C", 0.1667, 0.8333, 0.1764], ["C", 0.0, 0.0, 0.1764], ["C", 0.1667, 0.3333, 0.1764], ["C", 0.3333, 0.6667, 0.1764], ["C", 0.3333, 0.1667, 0.1764], ["C", 0.5, 0.5, 0.1764], ["C", 0.6667, 0.8333, 0.1764], ["C", 0.5, 1.0, 0.1764], ["C", 0.6667, 0.3333, 0.1764], ["C", 0.8333, 0.6667, 0.1764], ["C", 0.8333, 0.1667, 0.1764], ["Si", 1.0, 0.5, 0.2172], ["Si", 0.1667, 0.8333, 0.2172], ["Si", 0.0, 0.0, 0.2172], ["Si", 0.1667, 0.3333, 0.2172], ["Si", 0.3333, 0.6667, 0.2172], ["Si", 0.3333, 0.1667, 0.2172], ["Si", 0.5, 0.5, 0.2172], ["Si", 0.6667, 0.8333, 0.2172], ["Si", 0.5, 1.0, 0.2172], ["Si", 0.6667, 0.3333, 0.2172], ["Si", 0.8333, 0.6667, 0.2172], ["Si", 0.8333, 0.1667, 0.2172], ["C", 0.1667, 0.6667, 0.2308], ["C", 0.3333, 0.0, 0.2308], ["C", 0.1667, 0.1667, 0.2308], ["C", 0.3333, 0.5, 0.2308], ["C", 0.5, 0.8333, 0.2308], ["C", 0.5, 0.3333, 0.2308], ["C", 0.6667, 0.6667, 0.2308], ["C", 0.8333, 0.0, 0.2308], ["C", 0.6667, 0.1667, 0.2308], ["C", 0.8333, 0.5, 0.2308], ["C", 0.0, 0.8333, 0.2308], ["C", 0.0, 0.3333, 0.2308], ["H", 0.1667, 0.6667, 0.2539], ["H", 0.3333, 0.0, 0.2539], ["H", 0.1667, 0.1667, 0.2539], ["H", 0.3333, 0.5, 0.2539], ["H", 0.5, 0.8333, 0.2539], ["H", 0.5, 0.3333, 0.2539], ["H", 0.6667, 0.6667, 0.2539], ["H", 0.8333, 0.0, 0.2539], ["H", 0.6667, 0.1667, 0.2539], ["H", 0.8333, 0.5, 0.2539], ["H", 0.0, 0.8333, 0.2539], ["H", 0.0, 0.3333, 0.2539], ["O", 0.7044, 0.7427, 0.909], ["Nb", 0.6808, 0.0012, 0.649], ["O", 0.0837, 0.7487, 0.7722], ["O", 0.2645, 0.5109, 0.913], ["O", 0.1649, 0.3334, 0.6257], ["O", 0.8111, 0.6856, 0.7874], ["O", 0.364, 0.8716, 0.7786], ["Nb", 0.0285, 0.077, 0.6846], ["O", 0.5264, 0.0026, 0.6257], ["O", 0.7713, 0.5171, 0.908], ["O", 0.5948, 0.9449, 0.7369], ["O", 0.7515, 0.4134, 0.7737], ["O", 0.4416, 0.141, 0.7861], ["O", 0.3134, 0.1463, 0.9637], ["Nb", 0.8427, 0.4308, 0.6569], ["O", 0.0395, 0.0771, 0.7237], ["O", 0.0488, 0.2785, 0.6805], ["Si", 0.8467, 0.0191, 0.9524], ["Nb", 0.6261, 0.7653, 0.8762], ["O", 0.8211, 0.5657, 0.6755], ["O", 0.2503, 0.358, 0.8484], ["O", 0.871, 0.0584, 0.9189], ["Nb", 0.9228, 0.5031, 0.8892], ["O", 0.0026, 0.9899, 0.6245], ["O", 0.7832, 0.2847, 0.6839], ["Nb", 0.0741, 0.8634, 0.8536], ["O", 0.3634, 0.0314, 0.9188], ["O", 0.8274, 0.0153, 0.6749], ["O", 0.2306, 0.0957, 0.8235], ["O", 0.8649, 0.6626, 0.9637], ["O", 0.8629, 0.7011, 0.6259], ["O", 0.9905, 0.0153, 0.9656], ["O", 0.2262, 0.1836, 0.6743], ["O", 0.338, 0.2867, 0.7575], ["O", 0.0549, 0.5105, 0.6786], ["Nb", 0.3919, 0.3409, 0.6556], ["O", 0.3286, 0.4759, 0.6723], ["O", 0.9662, 0.5002, 0.7342], ["O", 0.0162, 0.8569, 0.924], ["O", 0.9708, 0.358, 0.9132], ["Nb", 0.2773, 0.5167, 0.8734], ["O", 0.6802, 0.7005, 0.8421], ["O", 0.5846, 0.4729, 0.7387], ["O", 0.6979, 0.3553, 0.627], ["Nb", 0.111, 0.1705, 0.8343], ["Nb", 0.1937, 0.0457, 0.9273], ["O", 0.5625, 0.2015, 0.7319], ["Si", 0.0131, 0.7309, 0.9437], ["Nb", 0.554, 0.3213, 0.7668], ["O", 0.9717, 0.9578, 0.8425], ["Nb", 0.6531, 0.114, 0.7153], ["O", 0.9724, 0.1875, 0.861], ["O", 0.6998, 0.9647, 0.8736], ["O", 0.5082, 0.0147, 0.9653], ["O", 0.4906, 0.4878, 0.6259], ["Nb", 0.1477, 0.1942, 0.7585], ["O", 0.2863, 0.6345, 0.9642], ["O", 0.13, 0.353, 0.7395], ["Nb", 0.6383, 0.6331, 0.8039], ["O", 0.838, 0.1533, 0.9674], ["O", 0.0739, 0.2056, 0.796], ["O", 0.9891, 0.4817, 0.9686], ["O", 0.5079, 0.3154, 0.9193], ["O", 0.4908, 0.5272, 0.8894], ["O", 0.2991, 0.6344, 0.627], ["O", 0.6562, 0.3132, 0.9648], ["O", 0.8453, 0.1968, 0.7299], ["O", 0.0066, 0.8884, 0.6726], ["O", 0.1175, 0.5319, 0.8681], ["O", 0.3592, 0.1943, 0.6264], ["Nb", 0.1265, 0.4749, 0.9431], ["O", 0.8605, 0.6909, 0.7276], ["O", 0.1484, 0.3394, 0.9653], ["O", 0.5358, 0.7052, 0.7834], ["O", 0.1818, 0.1841, 0.911], ["O", 0.3216, 0.6618, 0.7345], ["Si", 0.0035, 0.849, 0.6391], ["O", 0.1431, 0.8403, 0.6265], ["Nb", 0.2542, 0.9629, 0.7921], ["O", 0.5246, 0.5162, 0.9605], ["O", 0.9583, 0.6674, 0.8653], ["O", 0.1414, 0.0131, 0.7693], ["O", 0.0522, 0.6276, 0.9235], ["O", 0.6627, 0.8434, 0.6267], ["O", 0.6264, 0.6956, 0.6964], ["Nb", 0.8373, 0.1653, 0.8893], ["O", 0.1896, 0.8405, 0.8246], ["O", 0.1837, 0.9726, 0.8815], ["O", 0.9977, 0.4852, 0.6263], ["O", 0.7047, 0.8695, 0.964], ["Nb", 0.679, 0.5726, 0.7046], ["O", 0.1521, 0.8218, 0.9655], ["O", 0.5395, 0.4364, 0.8004], ["O", 0.5399, 0.3876, 0.6803], ["Nb", 0.1805, 0.4776, 0.6532], ["O", 0.5694, 0.008, 0.6809], ["Nb", 0.5393, 0.1575, 0.9364], ["O", 0.6673, 0.146, 0.9123], ["Nb", 0.0028, 0.3683, 0.715], ["O", 0.822, 0.161, 0.6262], ["O", 0.8157, 0.3264, 0.8706], ["Nb", 0.4481, 0.7851, 0.7579], ["O", 0.4277, 0.7055, 0.8644], ["Nb", 0.9118, 0.6173, 0.7585], ["Nb", 0.5911, 0.5106, 0.9208]]}, "definitions": "The barrier for holes is the channel's valence edge less the insulator's, and that for electrons is the insulator's conduction edge less the channel's. By our own rule, the glass's valence edge passes over one filled level for every 20 anions, which in oxides usually puts it 0.2 to 0.7 eV under the highest, and with nitrogen can put it further. Its conduction edge passes over up to as many empty levels that are spread over fewer than ten atoms.", "run_times": ["r²SCAN and HSE06 on the channel's crystal (8 atoms): 8 s on 16 vCPUs (Intel Xeon).", "melt, quench and vibrations of the glass with PET-MAD, 6 runs (100 atoms): 766 to 1,734 s each on 4 vCPUs (AMD EPYC, Intel Xeon).", "r²SCAN relaxation of the glass in the DFT code, 6 runs (100 atoms): 225 to 1,044 s each on 16 vCPUs (AMD EPYC, Intel Xeon).", "levels of the glass in the DFT code, once with HSE06 and twice with dielectric-dependent PBE0, 6 runs (100 atoms): 267 to 774 s each on 16 vCPUs (AMD EPYC, Intel Xeon).", "melt and quench of the insulator on the channel with PET-MAD, 10 runs (273 atoms): 707 to 6,303 s each on 16 vCPUs (AMD EPYC, Intel Xeon).", "r²SCAN relaxation of the stack in the DFT code, 10 runs (369 atoms): 244 to 943 s each on 16 vCPUs (AMD EPYC, Intel Xeon)."]}